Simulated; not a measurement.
{"formula": "CmI3", "space_group": "R-3", "property": "one free layer's structure and bands, and the energy to peel it off the crystal", "method": {"name": "r²SCAN+rVV10, with HSE06 for the gap that is marked so", "program": "dft", "known_error": "Layers with moments or a Hubbard U are all but untested against measurement, and in our tests of r²SCAN+rVV10 on others its exfoliation energies lay within the wide scatter of measurements for three crystals and 35% under the one measurement for a fourth, the gaps of 11 monolayers were on average a fifth narrower than tunnelling spectra give on a substrate (which itself narrows them), and the ionisation energies of three dichalcogenides were within 0.15 eV of the usual values on a substrate, so that with the narrow gaps their affinities came out 0.4 to 0.6 eV too large, while wide-gap BN's ionisation energy was 1.5 eV too small. Those tests were all without HSE06."}, "notes": ["The layer's other figures leave out spin–orbit coupling.", "The free layer keeps the order of spins that it has within the crystal, and no other was tried.", "The shortest contact between the crystal's layers is I–I.", "The layer was relaxed with about 14 Å of vacuum between its images, keeping its symmetry, and wasn't tested for distortions or unstable vibrations. Its cell is converged to about 0.3% by its stress, with any steps made between relaxations in fixed cells.", "The space group and the ground state are the bulk crystal's, as are the sizes of the errors in the later notes, though their warnings about the method hold for the layer too.", "The remaining notes are on the crystal's structure and ground state.", "Nearly all the compounds of Cm from which the hull is built are copies of like elements' compounds, so a missing competing phase is likelier than usual.", "The gap of a halide in r²SCAN+rVV10 is typically 25 to 35% too narrow, by our tests.", "With spin–orbit coupling a gap in r²SCAN+rVV10 is usually too narrow, so it needn't be nearer the real one than the gap without.", "r²SCAN+rVV10 can choose the wrong magnetic order, or give one to a crystal that really has none."], "caution": "Some of these results are doubtful; see the notes after them.", "values": {"exfoliation_energy_meV_per_Å2": 11.1, "exfoliation_energy_meV_per_atom": 70, "layer_band_gap_eV": 2.9, "layer_gap_is_direct": null, "layer_least_direct_gap_eV": 2.94, "layer_least_direct_gap_at": "Γ", "layer_band_gap_hse06_eV": 4.03, "layer_band_gap_with_spin_orbit_eV": 2.38, "layer_ionisation_energy_eV": 6.86, "layer_electron_affinity_eV": 3.96, "layer_magnetic_order": "antiferromagnetic", "layer_thickness_between_outermost_nuclei_Å": 3.57, "layer_strain_when_freed_percent": 0.5, "layer_spacing_in_the_crystal_Å": 6.97, "shortest_contact_between_layers_Å": 4.24}, "structure": {"free_layer": {"layer_group_in_its_standard_setting": "p-31m", "cell": {"a": 7.661, "b": 7.661, "gamma": 120.0}, "columns": ["element", "x", "y", "height_Å", "moment_within_its_sphere_μB"], "atoms": [["Cm", 0.3333, 0.6667, 0.0, -6.82], ["Cm", 0.6667, 0.3333, 0.0, 6.82], ["I", 0.0, 0.3443, -1.785, 0.0], ["I", 0.3443, 0.0, -1.785, 0.0], ["I", 0.6557, 0.6557, -1.785, 0.0], ["I", 0.0, 0.6557, 1.785, 0.0], ["I", 0.3443, 0.3443, 1.785, 0.0], ["I", 0.6557, 0.0, 1.785, 0.0]], "relaxed_in": "r²SCAN+rVV10"}, "bulk_crystal": {"cell": {"a": 7.626, "c": 20.905}, "sites": [["Cm", "6c", 0, 0, 0.1663], ["I", "18f", 0.001, 0.3415, 0.4148]], "relaxed_in": "r²SCAN+rVV10", "starting_structure": "a guess, made by putting other elements into another crystal's structure, with its cell estimated from like compounds, by learned potentials and a fit to DFT's volumes"}}, "ground_state": {"method": "r²SCAN+rVV10", "program": "dft", "energy_above_hull_meV_per_atom": 11, "magnetic_order": "antiferromagnetic"}, "notes_on_the_results": {"notes": ["The layer's gap comes out indirect, with its valence top at Γ and its conduction bottom at M, but by under 0.1 eV, too little for the method to settle.", "In HSE06, by the DFT code, at the same positions and without spin–orbit coupling, the layer's gap is 4.03 eV. The crystal's gap in HSE06 is 3.76 eV.", "In the DFT code's r²SCAN+rVV10, the layer's gap is 2.38 eV with spin–orbit coupling and 2.90 eV without. The run with the coupling was started with the spins along the layer's normal.", "The layer keeps about the crystal's gap, which suggests that its f electrons fill the same orbitals. If they don't, the exfoliation energy may be far off.", "The remaining notes are on the crystal's structure and ground state.", "The crystal lies 11 meV per atom above another structure of this formula, one built by analogy with a form of CeI₃, in space group Cmcm."]}, "run_times": {"this_property": ["r²SCAN+rVV10 single point, 5 runs (8 atoms, spin-polarised): from 2.8 min to 5.0 min (both of those: 36 k-points) on 4 vCPUs (Intel Xeon), summing to 18 min.", "r²SCAN+rVV10 single point, 2 runs (8 atoms, 36 k-points, spin-polarised): 54 to 60 s each on 16 vCPUs (Intel Xeon).", "r²SCAN+rVV10 relaxation in a fixed cell, 3 runs (8 atoms, 9 k-points, spin-polarised, cell with vacuum): from 70 s (3 steps) to 92 s (4 steps) on 16 vCPUs (Intel Xeon), summing to 4.0 min.", "r²SCAN+rVV10 single point with band energies, 4 runs (8 atoms, 9 k-points, spin-polarised, cell with vacuum): from 59 s (bands at 30 k-points) to 92 s (bands at 31 k-points) on 16 vCPUs (Intel Xeon), summing to 5.3 min.", "r²SCAN+rVV10 single point with band energies (8 atoms, 12 k-points, bands at 8 k-points, spin-polarised, cell with vacuum): 4.2 min on 4 vCPUs (Intel Xeon).", "HSE06 single point with band energies (8 atoms, 12 k-points, bands at 3 k-points, spin-polarised, cell with vacuum): 6.9 min on 32 vCPUs (Intel Xeon).", "HSE06 single point with band energies (8 atoms, 25 k-points, bands at 1 k-point, spin-polarised): 2.1 min on 16 vCPUs (Intel Xeon).", "r²SCAN+rVV10+SOC single point with band energies, 2 runs (8 atoms, 12 k-points, cell with vacuum): 4.7 min (bands at 8 k-points) and 5.0 min (with a search for the band edges over many further k-points) on 16 vCPUs (Intel Xeon).", "Together these used 11 vCPU-hours."]}}